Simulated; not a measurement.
{"formula": "Pb3CdSe4", "space_group": "R-3m", "property": "refractive index and optical absorption", "method": {"name": "r²SCAN with spin–orbit coupling, by independent particles, with the shift that would give HSE06's gap without the coupling, and without excitons, local fields or phonons", "program": "dft", "known_error": "In our tests it missed 15 measured gaps of compounds of Tl, Pb or Bi by 0.4 eV on average, mostly too low, and eight refractive indices were 4% too high."}, "notes": ["Each transition is smeared by 0.1 eV, which limits how well an onset is placed.", "The remaining notes are on the crystal's structure and ground state.", "The ground state's two gaps alone don't show whether spin–orbit coupling has inverted the bands.", "Without spin–orbit coupling, the gap in r²SCAN+rVV10 of a compound of Pb, Bi or Po can be far wider than the real one, as it is in PbTe and Bi₂Te₃.", "With spin–orbit coupling a gap in r²SCAN+rVV10 is usually too narrow, unless the bands are inverted, so it needn't be nearer the real one than the gap without."], "values": {"refractive_index_at_long_wavelengths": 4.2, "electronic_permittivity": 17.7, "refractive_index_at_589_nm": 4.88, "refractive_index_at_589_nm_by_polarisation": {"across c": 4.8, "along c": 5.02}, "birefringence_at_long_wavelengths": 0.119, "birefringence_at_589_nm": 0.22, "abbe_number": null, "onset_of_direct_absorption_at_1_per_μm_eV": 0.82, "onset_above_band_gap_eV": 0.35, "onset_of_direct_absorption_at_10_per_μm_eV": 1.48, "direct_absorption_at_589_nm_per_μm": 37, "efficiency_of_an_ideal_solar_cell_0.5_μm_thick_by_direct_absorption_percent": 10.7}, "structure": {"cell": {"a": 4.254, "c": 41.699}, "sites": [["Pb", "3a", 0, 0, 0], ["Pb", "6c", 0, 0, 0.2466], ["Cd", "3b", 0, 0, 0.5], ["Se", "6c", 0, 0, 0.1307], ["Se", "6c", 0, 0, 0.3768]], "relaxed_in": "r²SCAN+rVV10", "starting_structure": "a calculated one from the Materials Project"}, "ground_state": {"method": "r²SCAN+rVV10", "program": "dft", "energy_above_hull_meV_per_atom": 24, "magnetic_order": "none"}, "notes_on_the_results": {"notes": ["Every transition is moved up by 0.12 eV, which without the coupling would make the least direct gap 0.89 eV, as in HSE06. The coupling narrows r²SCAN's least direct gap by 0.42 eV, to 0.35 eV, which the shift makes 0.47 eV. It narrows r²SCAN's band gap by 0.42 eV, and the same change turns the 0.89 eV in HSE06 into 0.47 eV.", "Direct absorption that is under 1 per μm, but can still matter in a thick piece, begins at the least direct gap of 0.47 eV.", "Some polarisation reaches 1 per μm at 0.81 eV, and at 1.06 eV all of them do, a spread of 0.25 eV. By axis, it is first reached at 0.81 eV across c and 1.06 eV along c. In between, the strongest absorption falls back to 1.0 per μm, at 0.94 eV.", "Up to 7 eV, the mean ε₂, smoothed by 0.1 eV, has a peak of 30 at 2.7 eV.", "Light of 589 nm lies above the direct gap, so the index there is the real part of a complex one, which we haven't tested and which can change fast with the wavelength. The mean index doesn't rise from 656 nm to 486, where it is 5.22 and 4.99, so it has no Abbe number.", "Sunlight (AM1.5G) offers 66.8 mA/cm² above the band gap of 0.47 eV, of which a film 500 nm thick on a mirror, with no reflection at its front, absorbs 54.4. With only the radiative loss of a perfect absorber with that gap, a film's efficiency would be 10.7%.", "Without the coupling, by the same functional and shift, absorption would reach 1 per μm at 1.55 eV, which is 0.66 eV above its band gap of 0.89 eV; the spread between polarisations would be 0.45 eV; at 589 nm the absorption would be 23 per μm and the index 5.30; a film's efficiency would be 19.1%."]}, "run_times": {"this_property": ["r²SCAN single point, 2 runs (8 atoms): 4 s (49 k-points) and 6 s (196 k-points) on 4 vCPUs (Intel Xeon 6975P-C).", "r²SCAN single point with band energies, 2 runs (8 atoms, 49 k-points): 6 s (bands at 42 k-points) and 7 s (bands at 24 k-points) on 4 vCPUs.", "HSE06 single point with band energies (8 atoms, 100 k-points, bands at 3 k-points): 37 s on 16 vCPUs (AMD EPYC).", "r²SCAN+SOC single point with band energies (8 atoms, 49 k-points, with a search for the band edges over many further k-points): 11 s on 16 vCPUs (Intel Xeon).", "r²SCAN+SOC ground state and band symmetries (8 atoms, 6×6×6 k-mesh): 47 s on 16 vCPUs (Intel Xeon).", "r²SCAN+SOC single point with independent-particle optics (8 atoms, 196 k-points, 5,292-point k-mesh for the optics, 206 bands): 7.7 min on 16 vCPUs (Intel Xeon).", "r²SCAN single point with independent-particle optics (8 atoms, 196 k-points, 5,292-point k-mesh for the optics, 103 bands): 57 s on 16 vCPUs (Intel Xeon).", "r²SCAN single point with independent-particle optics (8 atoms, 100 k-points, 103 bands, k·p interpolation between the k-points): 28 s on 4 vCPUs (Intel Xeon).", "Together these used 2.8 vCPU-hours."]}}